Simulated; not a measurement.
{"title": "Diffusion of Mg through ScAl, by Sc vacancies", "series": ["Guests in ScAl, on the Sc site", "Mg in intermetallic compounds, on a host atom's site"], "method": "Plane-wave PAW DFT in our DFT code, in a neutral periodic cell of the ideal crystal, of fixed size, at 0 K, with no zero-point energy or spin–orbit coupling. The learned potential PET-OMat-S 1.0 proposed starting structures, and gives none of the values. r²SCAN relaxed them with quicker settings: a 2×2×2 k-mesh, a smearing of 0.2 eV, coarser grids, larger cores for a host's late metals, and plane waves that fade out around 390 eV. r²SCAN's energies are single points at those structures, on a 5×5×5 mesh (interpolated from a coarser one) with that cutoff at 390 eV and a search for lower electronic and magnetic states, and are extrapolated from a smearing of 0.1 eV to none. PBEsol, RPBE and optB86b-vdW gave single points on the coarse mesh, with spin only where r²SCAN has moments and with those structures stretched to each one's own lattice, and take r²SCAN's correction for the mesh.", "search": "The potential found 9 forms and tried 47 paths between them. r²SCAN then made 12 relaxations, screened the saddles that could matter by single points, and made 7 climbing-image elastic bands, from bent starts. No saddle's vibrations were calculated. The search allows one vacancy, within 6.1 Å of the guest, and at most one host atom on a wrong site, so it leaves out clusters of vacancies. This is diffusion through the perfect lattice, while in a real film grain boundaries are often much faster.", "definitions": "The migration barrier is the highest saddle of the lowest path found on which the guest can travel without end, over the defect's lowest form. The pair has to travel as a whole, so the vacancy must also get round the guest, or leave it and come back. A binding energy is positive where the two attract. The activation energies are the highest saddle over the lone guest on its site, with and without the cost of making the vacancy, and hold at low temperature while few guests are paired. But where a vacancy costs less than the binding energy, most guests on these sites are paired in equilibrium, so the one with equilibrium vacancies counts from the pair, and equals the migration barrier. Clusters aren't allowed for. A guest that prefers another sort of site has to pay that difference too. A removed host atom goes to a reservoir at either of two limits. Each is where the host meets that pure element (hexagonal close-packed Sc; face-centred cubic Al) or, if that comes first, where the other element's vacancies cost nothing. Each method has its own limits, which are named as in r²SCAN. These are outer bounds, which ignore antisites, the host's other compounds and any that the guest would form. A relaxation volume is by how much the defect would swell a free crystal, and directions are on the conventional cell's three axes.", "known_errors": "Against measurements, the main method's activation energies with equilibrium vacancies, taken at a pure element's chemical potential or midway between the two and not at these records' narrower limits, were 51% off on average (2.25 eV, and at worst 101% too high, for Mo in MoSi₂) for 10 cases in TiC, ZrC, NbC, NiAl, MoSi₂, TiSi₂, CoSi₂ and TiN, and 9 were too high. That misses our mark for the values. The other functionals erred alike. The cell's size and the search's limits explain a part. The rest, which wasn't tested, is probably that real samples are off stoichiometry, and diffuse by clusters of defects or along boundaries. So diffusion in a real film may be many decades faster. The barrier wasn't checked apart from the other terms. In tests, a final mesh 1.6 times as dense moved 9 barriers by 0.01 eV on average (0.4% of their size, and 0.03 eV at most), and 21 vacancies' formation energies by 0.03 eV on average (1.4% of their size, and 0.13 eV at most). Cells of twice the size moved 14 barriers by 0.09 eV on average (3.0% of their size, and 0.39 eV at most), and 12 vacancies' formation energies by 0.07 eV on average (2.3% of their size, and 0.29 eV at most). VASP in our DFT code's place moved 7 barriers by 0.01 eV on average (0.3% of their size, and 0.02 eV at most), and 4 vacancies' formation energies by 0.01 eV on average (0.3% of their size, and 0.02 eV at most). The search can miss a lower path or form. Of 53 routes that a test searched again, twice as hard and with other potentials, 4 ended with a saddle or a resting form over 0.1 eV lower, and 2 with one that much higher, by up to 23% of the barrier. Binding energies are less sure in proportion. The denser mesh moved 7 of them by 0.03 eV on average (9% of their size, and 0.06 eV at most), and the larger cells moved 10 by 0.04 eV (10%, and 0.14 eV at most).", "doubts": ["Some of these results are doubtful; see the notes after them."], "host": {"name": "ScAl", "structure": "CsCl type", "space_group": "Pm-3m (221)", "r²SCAN lattice constants, Å": [3.371, 3.371, 3.371], "r²SCAN bulk modulus, GPa": 81, "supercell": "108 sites, at least 14.3 Å from their images", "formation energy, eV per atom": {"r²SCAN": -0.49, "PBEsol": -0.47, "RPBE": -0.43, "optB86b-vdW": -0.48}, "r²SCAN mean Bader charges, e": {"Sc": 1.28, "Al": -1.28}, "r²SCAN chemical potentials, in eV from the pure elements'": {"Sc-rich": {"Sc": 0.0, "Al": -0.98}, "Al-rich": {"Sc": -0.98, "Al": 0.0}}}, "values": {"migration barrier, eV": {"r²SCAN": 1.64, "PBEsol": 1.66, "RPBE": 1.39, "optB86b-vdW": 1.55}, "vacancy's formation energy, eV": {"against pure Sc": {"r²SCAN": 1.25, "PBEsol": 1.28, "RPBE": 1.04, "optB86b-vdW": 1.15}, "Sc-rich": {"r²SCAN": 1.25, "PBEsol": 1.28, "RPBE": 1.04, "optB86b-vdW": 1.15}, "Al-rich": {"r²SCAN": 0.26, "PBEsol": 0.35, "RPBE": 0.17, "optB86b-vdW": 0.2}}, "activation energy with equilibrium vacancies, eV": {"Sc-rich": {"r²SCAN": 2.83, "PBEsol": 2.9, "RPBE": 2.39, "optB86b-vdW": 2.65}, "Al-rich": {"r²SCAN": 1.85, "PBEsol": 1.96, "RPBE": 1.52, "optB86b-vdW": 1.7}}, "binding energy of the lowest pair, eV": {"r²SCAN": 0.06, "PBEsol": 0.04, "RPBE": 0.05, "optB86b-vdW": 0.05}, "activation energy at a fixed concentration of vacancies, eV": {"r²SCAN": 1.59, "PBEsol": 1.61, "RPBE": 1.35, "optB86b-vdW": 1.51}, "r²SCAN binding energy of a pair 5.84 Å apart, eV": 0.01, "the path's highest hop that moves the guest": {"in which": "the guest moves 3.56 Å", "its top over the lowest pair, eV": {"r²SCAN": 1.41, "PBEsol": 1.34, "RPBE": 1.19, "optB86b-vdW": 1.25}}, "directions": "That barrier is for travel in all three dimensions.", "agreement": "r²SCAN, PBEsol, RPBE and optB86b-vdW put the migration barrier from 1.39 to 1.66 eV, a spread of 16% of r²SCAN's value."}, "rates": {"about": "Each is log₁₀ of a rate in s⁻¹, as ν exp(−E/kT) with that functional's energy. ν is 3.6 THz, the frequency in a sine-shaped well of the limiting hop's r²SCAN height, length and mass. That leaves out the entropy and the number of equivalent hops, which can add two or more decades, and an error of 0.1 eV is 0.75 decades at 400 °C.", "one pair's passages over the highest saddle": {"100 °C": {"r²SCAN": -9.7, "PBEsol": -9.9, "RPBE": -6.3, "optB86b-vdW": -8.4}, "400 °C": {"r²SCAN": 0.2, "PBEsol": 0.1, "RPBE": 2.1, "optB86b-vdW": 0.9}, "800 °C": {"r²SCAN": 4.8, "PBEsol": 4.8, "RPBE": 6.0, "optB86b-vdW": 5.3}}}, "the lowest form, in r²SCAN": {"form": "The guest is on a site of Sc, 0.1 Å from its centre. Empty site: Sc (3.5 Å from the guest).", "guest's nearest atoms' distances, Å": {"Al": [2.86, 2.86, 2.87, 2.87, 2.88, 2.88, 2.88, 2.88], "Sc": [3.25, 3.25, 3.26, 3.26, 3.28]}, "guest's Bader charge, e": 1.52, "guest's Bader volume, Å³": 6.2, "guest's moment, μB": 0.0, "relaxation volume, Å³": -12.4, "atoms around the guest (x y z from it, Å)": "Al -1.67 1.67 -1.62; Al -1.67 -1.67 -1.62; Al 1.67 -1.67 -1.62; Al 1.67 1.67 -1.62; Al -1.46 -1.46 2.00; Al 1.46 1.46 2.00; Al 1.47 -1.47 1.99; Al -1.47 1.47 1.99; Sc 3.25 0.00 0.16; Sc 0.00 -3.25 0.17; Sc -3.25 0.00 0.17; Sc 0.00 3.25 0.17; Sc 0.00 0.00 -3.28"}, "the highest saddle, in r²SCAN": {"on a hop in which": "an atom of Sc moves 3.6 Å", "that atom's nearest atoms' distances, Å": {"Al": [2.71, 2.71, 2.72, 2.72]}, "guest's nearest atoms' distances, Å": {"Al": [2.84, 2.84, 2.91, 2.91, 2.93, 2.93, 2.98, 2.98], "Sc": [3.14, 3.2, 3.28, 3.4, 3.4]}, "guest's Bader charge, e": 1.52, "guest's Bader volume, Å³": 6.3, "guest's moment, μB": 0.0, "relaxation volume, Å³": -2.5, "atoms around the guest (x y z from it, Å)": "Al -1.40 -1.44 2.00; Al -1.41 1.44 2.00; Al 1.57 1.85 -1.61; Al 1.57 -1.86 -1.61; Al 1.58 1.93 1.53; Al 1.58 -1.93 1.54; Al -1.88 1.60 -1.67; Al -1.88 -1.60 -1.67; Sc 3.14 0.00 -0.02; Sc -0.04 0.00 -3.20; Sc -3.27 0.00 0.27; Sc -0.29 -3.39 0.02; Sc -0.29 3.39 0.02"}, "path": {"about": "Energies here are r²SCAN's with the quicker settings, over form A, which is the lowest with the final ones. These hops can be repeated without end, and each round advances the guest by 2.38 Å along [0 1 1] on average.", "forms": {"A": {"energy, eV": 0.0, "form": "The guest is on a site of Sc, 0.1 Å from its centre. Empty site: Sc (3.5 Å from the guest)."}, "B": {"energy, eV": 0.16, "form": "The guest is on a site of Sc, 0.09 Å from its centre. Empty site: Sc (4.7 Å from the guest)."}}, "hops": [{"from": "A", "to": "B", "in which": "an atom of Sc moves 3.6 Å", "top, eV": 1.58}, {"from": "B", "to": "A", "in which": "an atom of Sc moves 3.6 Å", "top, eV": 1.58}, {"from": "A", "to": "A", "in which": "the guest moves 3.56 Å", "top, eV": 1.36}]}, "notes_on_the_results": {"doubts": ["With the highest saddle the whole cell distorts (its far half by 0.17 Å), so that energy may depend much on the cell's size.", "A host atom's hop limits the path, and atoms can take wrong sites well under its top. Cycles with two host atoms on wrong sites weren't tried, so the barrier is an upper bound."]}, "run_times": ["r²SCAN relaxation of the perfect supercell, in our DFT code (108 atoms): 83 s on 16 vCPUs (AMD EPYC).", "r²SCAN single points at the full cutoff, on the fine mesh with a search for lower electronic states, and on the coarse mesh, in our DFT code, 10 runs (107 to 108 atoms): 26 to 35 s each on one H100.", "single points in PBEsol, RPBE, optB86b-vdW, in our DFT code, 4 runs (107 to 108 atoms): 10 to 46 s each on one H100.", "relaxations of a reference crystal or molecule in each functional, in our DFT code, 8 runs (1 to 2 atoms): 5 to 22 s each on 8 vCPUs (AMD EPYC, Intel Xeon).", "a search for forms and paths with the learned potential PET-OMat-S 1.0, which only proposes structures (107 atoms): 324 s on 8 vCPUs (Intel Xeon).", "a stretch of the search for the lowest path, which is many r²SCAN relaxations and elastic bands, in our DFT code (107 atoms): 177 s on one H100.", "a search for single sites' forms with the learned potential PET-OMat-S 1.0, which only proposes structures, 2 runs (107 to 108 atoms): 39 to 115 s each on 4 vCPUs (AMD EPYC, Intel Xeon).", "r²SCAN relaxations of one site, in our DFT code, 2 runs (107 to 108 atoms): 105 to 159 s each on 8 vCPUs (AMD EPYC, AMD EPYC 9755)."]}